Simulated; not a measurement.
{"formula": "NaCdAcBr6", "space_group": "P-31c", "property": "relaxed structure and formation energy", "method": {"name": "r²SCAN+rVV10", "program": "dft", "known_error": "On compounds with a large volume per atom in our tests, it missed measured formation enthalpies by 0.06 eV per atom and volumes by 1.7% on average."}, "notes": ["A learned potential took the relaxation's first steps, and DFT finished it. No distortion of lower symmetry was looked for, except any that an order of spins or orbitals brings, so the crystal may be unstable against one.", "The values with spin–orbit coupling rest on a further run, with no atom moved. All the others leave it out.", "The hull is built from a list of measured and predicted phases of these elements, in the same method. Most of those were relaxed by a learned potential and then loosely by DFT, which in a few left the potential's cell as it was.", "The formation energy is relative to bcc Na, hcp Cd, fcc Ac and solid Br₂.", "Our list of phases has no other structure of this formula, so none was compared.", "Actinium has no stable isotope, so this crystal is radioactive.", "The gap of a halide in r²SCAN+rVV10 is typically 25 to 35% too narrow, by our tests."], "structure": {"cell": {"a": 7.313, "c": 12.893}, "sites": [["Na", "2b", 0, 0, 0], ["Cd", "2c", "1/3", "2/3", 0.25], ["Ac", "2d", "2/3", "1/3", 0.25], ["Br", "12i", 0.0276, 0.3557, 0.1233]], "relaxed_in": "r²SCAN+rVV10", "before_relaxation": {"source": "a calculated one from the Alexandria database", "space_group": "P-31c", "cell": {"a": 7.457, "c": 13.346}, "sites": [["Na", "2b", 0, 0, 0], ["Cd", "2c", "1/3", "2/3", 0.25], ["Ac", "2d", "2/3", "1/3", 0.25], ["Br", "12i", 0.0233, 0.3576, 0.1269]]}}, "values": {"formation_energy_eV_per_atom": -1.723, "energy_above_hull_meV_per_atom": 91, "cohesive_energy_eV_per_atom": 3.41, "band_gap_eV": 3.85, "gap_is_direct": true, "least_direct_gap_eV": 3.85, "density_g_per_cm3": 4.68, "volume_Å3_per_atom": 33.17, "magnetic_order": "none", "formation_energy_with_spin_orbit_eV_per_atom": -1.718, "band_gap_with_spin_orbit_eV": 3.78, "least_direct_gap_with_spin_orbit_eV": 3.78, "dimensions_of_bonding": 3, "is_polar": false, "nearest_neighbours_Å": {"Cd–Br": 2.79, "Na–Br": 2.97, "Ac–Br": 3.04}, "neighbours": {"Na": "6 Br at 2.97 Å [NaBr₆ octahedron, angles 86 to 94°]", "Cd": "6 Br at 2.79 Å [CdBr₆ octahedron]", "Ac": "6 Br at 3.04 Å [AcBr₆ octahedron, angles 82 to 94°]", "Br": "1 Cd at 2.79 Å, 1 Na at 2.97 Å and 1 Ac at 3.04 Å"}, "lowest_mixture_of_other_formulas": [{"formula": "AcBr3", "space_group": "P6_3/m", "share_of_atoms": 0.444, "formation_energy_eV_per_atom": -2.394, "structure_is_from": "the Materials Project"}, {"formula": "CdBr2", "space_group": "P6_3mc", "share_of_atoms": 0.333, "formation_energy_eV_per_atom": -1.048, "structure_is_from": "the Materials Project"}, {"formula": "NaBr", "space_group": "Fm-3m", "share_of_atoms": 0.222, "formation_energy_eV_per_atom": -1.8, "structure_is_from": "the Materials Project"}], "energy_above_that_mixture_meV_per_atom": 91}, "notes_on_the_results": {"notes": ["Through its 6 Br, Na shares corners with 6 Cd and 6 Ac. Through its 6 Br, Cd shares edges with 3 Ac, and corners with 6 Na. Through its 6 Br, Ac shares edges with 3 Cd, and corners with 6 Na.", "No moments survive from a start with parallel spins.", "The band gap is direct, at Γ."]}, "run_times": {"relaxation_and_ground_state": ["The learned potential PET-MAD, first guess at the structure, which DFT may not use (18 atoms): 19 s on 4 vCPUs (AMD EPYC).", "r²SCAN+rVV10 single point, 2 runs (18 atoms): 22 s (75 k-points) and 29 s (32 k-points, spin-polarised) on 16 vCPUs (Intel Xeon).", "r²SCAN+rVV10 single point (18 atoms, 12 k-points): 40 s on 4 vCPUs (Intel Xeon).", "r²SCAN+rVV10 relaxation (18 atoms, 32 k-points, 7 steps): 81 s on 16 vCPUs (Intel Xeon).", "r²SCAN+rVV10 single point with band energies (18 atoms, 32 k-points, bands at 24 k-points): 27 s on 16 vCPUs (Intel Xeon).", "r²SCAN+rVV10 single point with band energies (18 atoms, 32 k-points, bands at 4 k-points): 49 s on 4 vCPUs (Intel Xeon).", "r²SCAN+rVV10+SOC single point with band energies (18 atoms, 12 k-points, bands at 8 k-points): 1.8 min on 16 vCPUs (Intel Xeon).", "Together these used 79 vCPU-minutes."]}}